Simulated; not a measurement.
{"formula": "ZnS", "space_group": "P3m1", "property": "Seebeck coefficient against doping and temperature", "of": {"carriers": "electrons"}, "method": {"name": "Boltzmann equation at a constant relaxation time, on r²SCAN's bands with spin–orbit coupling", "program": "The DFT code and BoltzTraP2 26.3.1", "known_error": "In our only tests with gaps over 1 eV in r²SCAN, on three oxides and TiCoSb, whose gaps reach 2.2 eV, it fell short of all 14 measured coefficients, typically by a third. Our checks add no k-points between the lines that a note describes, so a value can occasionally be off by several times what they show, above all where many bands cross near an edge, as in a supercell."}, "notes": ["Each mass is that of one parabolic band with as many electrons and the same conductivity or Seebeck coefficient.", "The values without an axis are for grains of all orientations side by side.", "While one sign of carrier conducts, the coefficient depends on how the relaxation time changes with energy, and not on its length. The second set of values has scattering in proportion to the density of states, which in doped crystals missed measurements by more, nearly always falling short, and sometimes had the wrong sign.", "The highest power factor is sought among the dopings of 10¹⁷ to 10²¹ per cm³ that give the coefficient the carriers' own sign, and leave the Fermi level within 0.5 eV of the gap.", "Doping only moves the Fermi level in the static crystal's bands, which is crude at 10²¹ per cm³. Phonon drag and polarons are left out, and whether the crystal can be so doped or so heated isn't calculated.", "The remaining notes are on the crystal's structure and ground state.", "The gap in r²SCAN is typically 20 to 30% too narrow, by our tests."], "values": {"net_doping_per_cm3": [1e+18, 1e+19, 1e+20, 1e+21], "seebeck_coefficient_microvolt_per_K": {"300 K": [-284, -113, -29, null], "600 K": [-376, -190, -58, null], "900 K": [-431, -240, -86, null]}, "seebeck_coefficient_with_scattering_by_density_of_states_microvolt_per_K": {"300 K": [-240, -77, -12, null], "600 K": [-324, -142, -26, null], "900 K": [-376, -186, -43, null]}, "seebeck_coefficient_by_axis_microvolt_per_K": {"a": {"300 K": [-288, -116, -31, null], "600 K": [-378, -190, -61, null], "900 K": [-433, -241, -89, null]}, "c": {"300 K": [-276, null, null, null], "600 K": [null, null, null, null], "900 K": [null, null, null, null]}}, "conductivity_over_relaxation_time_1e18_per_ohm_m_s": {"300 K": [0.13, 1.2, 10, null], "600 K": [0.12, 1.2, 9.9, null], "900 K": [0.12, 1.1, 9.6, null]}, "conductivity_over_relaxation_time_by_axis_1e18_per_ohm_m_s": {"a": {"300 K": [0.13, 1.3, 11, null], "600 K": [0.13, 1.2, 10, null], "900 K": [0.12, 1.2, 10, null]}, "c": {"300 K": [0.13, null, null, null], "600 K": [null, null, null, null], "900 K": [null, null, null, null]}}, "fermi_level_above_the_conduction_band_bottom_eV": {"300 K": [-0.02, 0.08, 0.35, null], "600 K": [-0.09, 0.05, 0.34, null], "900 K": [-0.19, 0.0, 0.32, null]}, "conductivity_mass_in_electron_masses": {"300 K": [0.21, 0.23, 0.28, null], "600 K": [0.23, 0.24, 0.28, null], "900 K": [0.24, 0.25, 0.29, null]}, "seebeck_mass_in_electron_masses": {"300 K": [0.19, 0.19, 0.2, null], "600 K": [0.2, 0.2, 0.21, null], "900 K": [0.21, 0.21, 0.22, null]}, "highest_power_factor_over_relaxation_time_1e10_W_per_m_K2_s": {"300 K": 1.6, "600 K": 4.7, "900 K": 8.2}, "doping_at_that_power_factor_per_cm3": {"300 K": 6e+18, "600 K": 3e+19, "900 K": 4e+19}, "seebeck_coefficient_at_that_power_factor_microvolt_per_K": {"300 K": -142, "600 K": -128, "900 K": -139}, "gap_of_these_bands_eV": 2.71}, "structure": {"cell": {"a": 3.809, "c": 43.621}, "sites": [["Zn", "1a", 0, 0, 0], ["Zn", "1a", 0, 0, 0.143], ["Zn", "1a", 0, 0, 0.286], ["Zn", "1a", 0, 0, 0.5715], ["Zn", "1a", 0, 0, 0.7145], ["Zn", "1b", "1/3", "2/3", 0.0714], ["Zn", "1b", "1/3", "2/3", 0.2145], ["Zn", "1b", "1/3", "2/3", 0.4288], ["Zn", "1b", "1/3", "2/3", 0.643], ["Zn", "1b", "1/3", "2/3", 0.8572], ["Zn", "1c", "2/3", "1/3", 0.3573], ["Zn", "1c", "2/3", "1/3", 0.5002], ["Zn", "1c", "2/3", "1/3", 0.7858], ["Zn", "1c", "2/3", "1/3", 0.9287], ["S", "1a", 0, 0, 0.0535], ["S", "1a", 0, 0, 0.1966], ["S", "1a", 0, 0, 0.3395], ["S", "1a", 0, 0, 0.625], ["S", "1a", 0, 0, 0.7679], ["S", "1b", "1/3", "2/3", 0.125], ["S", "1b", "1/3", "2/3", 0.2681], ["S", "1b", "1/3", "2/3", 0.4824], ["S", "1b", "1/3", "2/3", 0.6966], ["S", "1b", "1/3", "2/3", 0.9108], ["S", "1c", "2/3", "1/3", 0.4108], ["S", "1c", "2/3", "1/3", 0.5537], ["S", "1c", "2/3", "1/3", 0.8393], ["S", "1c", "2/3", "1/3", 0.9822]], "relaxed_in": "r²SCAN", "starting_structure": "a calculated one from the Materials Project"}, "ground_state": {"method": "r²SCAN", "program": "dft", "energy_above_hull_meV_per_atom": 0, "magnetic_order": "none"}, "notes_on_the_results": {"notes": ["The bands have a gap of 2.71 eV, against a gap of 2.73 eV without spin–orbit coupling.", "The sums count the calculated bands' states within 1.2 eV of the band edges, with BoltzTraP2's limit on the Fermi function's argument (fd._FD_XMAX) set to 60. For the second set, our script finds the mean squared velocity at each energy in bins of 0.005 meV, on up to eight randomly shifted k-meshes.", "BoltzTraP2 interpolated the bands from 220 k-points that symmetry leaves distinct, and misses further points near the edges by about 2 meV. The crystal's lattice planes lie up to 43.6 Å apart, so each k-point near a band edge was put on a line of 16 across the zone, at right angles to those planes. As a check, the sums were repeated with lines of half as many, and with a Fourier series that is smoother from one line to the next, each time with other random shifts. That changes the given tables of Seebeck coefficients and conductivities by 4% or less, with a coefficient's size taken as at least 86 μV/K and at most 500. Any that it changes by over 5%, or doesn't give, is null, as is an axis's coefficient wherever its conductivity is. So is any mass or power factor that rests on one, or itself changes by over 10%, or whose best doping isn't settled.", "A Seebeck coefficient is also null where the Fermi level would lie over 0.5 eV beyond the gap, which wasn't calculated."]}, "run_times": {"this_property": ["r²SCAN+SOC single point with band energies, 4 runs (28 atoms, 36 k-points): from 27 s (bands at 14 k-points) to 42 s (bands at 31 k-points) on 16 vCPUs (AMD EPYC), summing to 2.3 min.", "r²SCAN+SOC single point with band energies, 2 runs (28 atoms, 36 k-points, bands at 90 k-points): 4.0 to 8.5 min each on 16 vCPUs (Intel Xeon).", "BoltzTraP2, band interpolation and Boltzmann transport, 3 runs (28 atoms, 84 bands): from 89 s (116 irreducible k-points) to 7.2 min (220 irreducible k-points) on 4 vCPUs (AMD EPYC), summing to 14 min.", "Together these used 4.9 vCPU-hours."]}}